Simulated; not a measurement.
{"formula": "YAgSi", "space_group": "P2_1/m", "property": "orbital make-up of the electronic states", "method": {"name": "r²SCAN, with Löwdin's projections of the states", "program": "our DFT code", "known_error": "In our tests on 61 crystals, our DFT code and VASP agreed within 0.05 eV on a centre and 1 point on a share nine times in ten, but another choice of orbitals often changes a share by 10 to 60% of itself, and typically moves a centre by 0.1 eV, or by 0.3 for an early metal's d and 0.7 for a metal's p."}, "notes": ["Our DFT code projects the states on free atoms' orbitals, made orthogonal by Löwdin's method, and our own script averages over energy, so counts and shares are approximate.", "A shell's centre is the mean energy of the middle 80% of its filled states, over all its element's atoms, and its marks are the means around their 10% and 90% points. Its count includes its share of the bonds, so a formally empty shell has one too.", "Energies are from the Fermi level, and states are counted down to −12 eV, or −17 for Y 4d and Si 3p. A shell may have gaps between its marks, so its centre is a mean and needn't be a level. Weight in a distant band can pull a mark far out, and the centre too.", "Densities of states are of both spins, and are converged to about 5%, except beside narrow peaks and in dips. Those at the Fermi level are averaged over about 0.1 eV, so beside a steep edge they take in its tail.", "The rest of the states lies in shells that aren't named, such as most elements' outer s, or in no orbital, as between the atoms. Most metals' empty p shells aren't projected on, so their neighbours' counts and shares take in part of that weight.", "The d shell of Y is wide enough to take in part of the neighbours' states, so its weight in the filled states and at the Fermi level can be too high."], "structure": {"cell": {"a": 7.074, "b": 4.216, "c": 12.063, "beta": 90.36}, "sites": [["Y", "2e", 0.0222, 0.25, 0.2055], ["Y", "2e", 0.5219, 0.25, 0.1247], ["Y", "2e", 0.6609, 0.25, 0.4202], ["Ag", "2e", 0.005, 0.25, 0.5888], ["Ag", "2e", 0.1482, 0.25, 0.9589], ["Ag", "2e", 0.6409, 0.25, 0.705], ["Si", "2e", 0.2477, 0.25, 0.4118], ["Si", "2e", 0.2657, 0.25, 0.7497], ["Si", "2e", 0.7591, 0.25, 0.9205]], "relaxed_in": "r²SCAN", "starting_structure": "a calculated one from the Alexandria database"}, "values": {"filled_shells": {"Y 4d": {"electrons_per_atom": 2.1, "centre_eV": -2.67, "lower_mark_eV": -7.3, "upper_mark_eV": -0.8}, "Ag 4d": {"electrons_per_atom": 9.7, "centre_eV": -5.58, "lower_mark_eV": -6.3, "upper_mark_eV": -4.4}, "Si 3p": {"electrons_per_atom": 3.4, "centre_eV": -2.66, "lower_mark_eV": -5.9, "upper_mark_eV": -1.0}}, "states_at_the_fermi_level_per_eV_per_atom": 0.087, "mean_states_per_eV_per_atom_in_ranges_from_the_fermi_level": {"−1.5 to 0 eV": 0.41, "−0.3 to 0 eV": 0.099, "0 to 0.3 eV": 0.11, "0 to 1.5 eV": 0.46}, "shares_at_the_fermi_level_percent": {"Y 4d": 64, "Si 3p": 21, "Ag 4d": 6, "the rest": 9}, "states_at_the_fermi_level_per_eV_per_atom_of_its_element": {"Y 4d": 0.17, "Ag 4d": 0.015, "Si 3p": 0.055}}, "ground_state": {"method": "r²SCAN", "program": "our DFT code", "energy_above_hull_meV_per_atom": 0, "magnetic_order": "none"}, "notes_on_the_results": {"notes": ["Within 1.5 eV of the Fermi level the density of states, per eV and atom and averaged over about 0.1 eV, is highest (0.84) at the lower end of that range. Within 1.5 eV of the Fermi level it is lowest (0.077) at −0.05 eV."]}, "run_times": {"this_property": ["Our DFT code, r²SCAN single point with density of states (18 atoms, 135 k-points, 960-point k-mesh for the density of states): 71 s on 16 vCPUs (AMD EPYC)."]}}